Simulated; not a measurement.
{"formula": "Ba2Pd6BiSb", "space_group": "C2/m", "property": "orbital make-up of the electronic states", "method": {"name": "r²SCAN+rVV10, with Löwdin's projections of the states", "program": "our DFT code", "known_error": "In our tests on 61 crystals, our DFT code and VASP agreed within 0.05 eV on a centre and 1 point on a share nine times in ten, but another choice of orbitals often changes a share by 10 to 60% of itself, and typically moves a centre by 0.1 eV, or by 0.3 for an early metal's d and 0.7 for a metal's p."}, "notes": ["Our DFT code projects the states on free atoms' orbitals, made orthogonal by Löwdin's method, and our own script averages over energy, so counts and shares are approximate.", "A shell's centre is the mean energy of the middle 80% of its filled states, over all its element's atoms, and its marks are the means around their 10% and 90% points. Its count includes its share of the bonds, so a formally empty shell has one too.", "Energies are from the Fermi level, and states are counted down to −12 eV, or −17 for Ba 5p, Bi 6s, Bi 6p, Sb 5s and Sb 5p. A shell may have gaps between its marks, so its centre is a mean and needn't be a level. Weight in a distant band can pull a mark far out, and the centre too.", "Densities of states are of both spins, and are converged to about 5%, except beside narrow peaks and in dips. Those at the Fermi level are averaged over about 0.1 eV, so beside a steep edge they take in its tail.", "The rest of the states lies in shells that aren't named, such as most elements' outer s, or in no orbital, as between the atoms. Most metals' empty p shells aren't projected on, so their neighbours' counts and shares take in part of that weight.", "The empty d shell of Ba is projected on for the shares, and not for the counts.", "The d shell of Ba is wide enough to take in part of the neighbours' states, so its weight at the Fermi level can be too high.", "These states are calculated without spin–orbit coupling, which would split Ba 5p, Bi 6p and Sb 5p."], "values": {"filled_shells": {"Ba 5p": {"electrons_per_atom": 6.0, "centre_eV": -13.64, "lower_mark_eV": -13.8, "upper_mark_eV": -13.3}, "Pd 4d": {"electrons_per_atom": 9.5, "centre_eV": -2.78, "lower_mark_eV": -4.3, "upper_mark_eV": -1.5}, "Bi 6s": {"electrons_per_atom": 1.7, "centre_eV": -11.61, "lower_mark_eV": -12.1, "upper_mark_eV": -7.7}, "Bi 6p": {"electrons_per_atom": 3.7, "centre_eV": -3.11, "lower_mark_eV": -5.5, "upper_mark_eV": -0.5}, "Sb 5s": {"electrons_per_atom": 1.5, "centre_eV": -10.28, "lower_mark_eV": -10.5, "upper_mark_eV": -6.0}, "Sb 5p": {"electrons_per_atom": 3.7, "centre_eV": -3.51, "lower_mark_eV": -5.8, "upper_mark_eV": -0.6}}, "states_at_the_fermi_level_per_eV_per_atom": 0.43, "mean_states_per_eV_per_atom_in_ranges_from_the_fermi_level": {"−1.5 to 0 eV": 0.57, "−0.3 to 0 eV": 0.4, "0 to 0.3 eV": 0.41, "0 to 1.5 eV": 0.42}, "shares_at_the_fermi_level_percent": {"Pd 4d": 42, "Bi 6p": 14, "Sb 5p": 13, "Ba 5d": 13, "Bi 6s": 1, "Sb 5s": 1, "the rest": 17}, "states_at_the_fermi_level_per_eV_per_atom_of_its_element": {"Ba 5d": 0.27, "Pd 4d": 0.3, "Bi 6s": 0.045, "Bi 6p": 0.6, "Sb 5s": 0.038, "Sb 5p": 0.55}}, "structure": {"cell": {"a": 12.771, "b": 5.706, "c": 8.873, "beta": 131.93}, "sites": [["Ba", "4i", 0.2481, 0, 0.7865], ["Pd", "4i", 0.2516, 0, 0.4003], ["Pd", "8j", 0.0206, 0.2512, 0.2752], ["Bi", "2a", 0, 0, 0], ["Sb", "2d", 0, 0.5, 0.5]], "relaxed_in": "r²SCAN+rVV10", "starting_structure": "a calculated one from the Alexandria database"}, "ground_state": {"method": "r²SCAN+rVV10", "program": "our DFT code", "energy_above_hull_meV_per_atom": 55, "magnetic_order": "none"}, "notes_on_the_results": {"notes": ["Within 1.5 eV of the Fermi level the density of states, per eV and atom and averaged over about 0.1 eV, is highest (1.28) at the lower end of that range. Within 1.5 eV of the Fermi level it is lowest (0.22) at −0.85 eV."]}, "run_times": {"this_property": ["Our DFT code, r²SCAN+rVV10 single point with density of states, 2 runs (10 atoms, 7×7×7 k-mesh, 14×14×14 k-mesh for the density of states): 91 s to 1.8 min each on 16 vCPUs (AMD EPYC).", "Of these, the runs added for the analysis of the shells (methods run: r²SCAN+rVV10) used 24 vCPU-minutes.", "Of these, the runs added for the analysis of the Fermi level (methods run: r²SCAN+rVV10) used 29 vCPU-minutes.", "A calculation may also rest on runs that weren't added for it."]}}